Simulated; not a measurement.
{"formula": "ZrICl2", "space_group": "Cmcm", "property": "magnetic ground state among collinear orders", "method": {"name": "r²SCAN+rVV10", "program": "dft", "known_error": "On insulators without a U in our tests, it told rightly whether a magnet has a net moment or is an antiferromagnet in 124 of 135, missed measured ordered moments by 0.4 μB on average, and gave an order to 9 of 22 that really have none. Its competing phases and elements may have used any of our builds. Put on one zero, their energies agreed within 0.13 meV per atom in nine of ten, but about one magnetic run in fifty ended in another state."}, "notes": ["The moments are spins alone, and a site's is that within a sphere whose radius is about 0.4 of its atom's shortest bond.", "The ground state leaves out spin–orbit coupling, which may narrow or close its gap."], "caution": "Some of these results are doubtful; see the notes after them.", "structure": {"cell": {"a": 11.275, "b": 7.212, "c": 6.193}, "sites": [["Zr", "4a", 0, 0, 0], ["I", "4c", 0, 0.3399, 0.25], ["Cl", "8g", 0.1575, 0.864, 0.25]], "relaxed_in": "r²SCAN+rVV10", "starting_structure": "a calculated one from the Open Quantum Materials Database"}, "values": {"magnetic_order": "antiferromagnetic", "kind_of_order_is_decided_in_this_method": true, "net_moment_μB_per_formula_unit": 0.0, "site_moments_μB": {"Zr": [0.15, -0.15]}, "list_of_orders": [{"order": "the ground state's order (spins opposed in all of the Zr–Zr pairs at 3.09 Å and half at 6.69 Å)", "energy_meV_per_magnetic_atom": -9.9}, {"order": "spins opposed in all of the Zr–Zr pairs at 3.09 Å and all at 6.69 Å", "energy_meV_per_magnetic_atom": -9.6}, {"order": "spins opposed in all of the Zr–Zr pairs at 3.09 Å and none at 6.69 Å", "energy_meV_per_magnetic_atom": -9.5}, {"order": "parallel spins (0.1 μB on Zr)", "energy_meV_per_magnetic_atom": 0}]}, "ground_state": {"method": "r²SCAN+rVV10", "program": "dft", "energy_above_hull_meV_per_atom": 19}, "notes_on_the_results": {"notes": ["By their coarse meshes of k-points, the list's energies can be several meV off.", "Spins are opposed in all of the Zr–Zr pairs at 3.10 Å. The spins form alternating (112) layers, 2.8 Å apart.", "This is the lowest state found from ten collinear starts. The list's distances and energies, per Zr, are from rougher runs with fewer k-points, on the structure relaxed from parallel spins. With the two compared states relaxed and with the full k-points, this state lies 8.1 meV per Zr below parallel spins. The list leaves out the state without moments, which lies at +8.0.", "Its bands and formation energy have no values with spin–orbit coupling, since the further runs for that didn't find the crystal's gap again, even without the coupling.", "The sizes of their spin moments in μB with the coupling, and in brackets without it, are: Zr 0.21 (0.22).", "In r²SCAN+rVV10, a gap as narrow as this crystal's is often half the real one, or less."]}}